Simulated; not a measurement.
{"formula": "Cs2Sc2ZrSe6", "space_group": "C2/m", "property": "relaxed structure and formation energy", "method": {"name": "r²SCAN+rVV10", "program": "dft"}, "notes": ["A learned potential took the relaxation's first steps, and DFT finished it. No distortion of lower symmetry was looked for, except any that an order of spins or orbitals brings, so the crystal may be unstable against one.", "The hull is built from a list of measured and predicted phases of these elements, in the same method. Most of those were relaxed by a learned potential and then loosely by DFT, which in a few left the potential's cell as it was.", "In our tests the cohesive energies of 22 transition metals missed by 0.4 eV per atom on average, and a compound carries its elements' errors in proportion.", "A label such as Se1 counts that element's sites, in the structure's order.", "The formation energy is relative to bcc Cs, hcp Sc (ferromagnetic in r²SCAN+rVV10, unlike the real metal; the moments lower that metal by about 40 meV per Sc atom), ω-Zr (lower in r²SCAN+rVV10 than its usual form) and trigonal Se.", "Our list of phases has no other structure of this formula, so none was compared.", "The gap in r²SCAN+rVV10 is typically 20 to 30% too narrow, by our tests."], "structure": {"cell": {"a": 6.764, "b": 11.722, "c": 8.757, "beta": 105.04}, "sites": [["Cs", "4g", 0, 0.1669, 0], ["Sc", "4h", 0, 0.3328, 0.5], ["Zr", "2c", 0, 0, 0.5], ["Se", "4i", 0.2737, 0, 0.3218], ["Se", "8j", 0.227, 0.1645, 0.6785]], "relaxed_in": "r²SCAN+rVV10", "before_relaxation": {"source": "a calculated one from the Alexandria database", "space_group": "C2/m", "cell": {"a": 6.831, "b": 11.84, "c": 8.857, "beta": 105.02}, "sites": [["Cs", "4g", 0, 0.1667, 0], ["Sc", "4h", 0, 0.3327, 0.5], ["Zr", "2c", 0, 0, 0.5], ["Se", "4i", 0.2739, 0, 0.323], ["Se", "8j", 0.2265, 0.1648, 0.6775]]}}, "values": {"formation_energy_eV_per_atom": -1.824, "energy_above_hull_meV_per_atom": 0, "cohesive_energy_eV_per_atom": 4.75, "band_gap_eV": 1.38, "gap_is_direct": false, "least_direct_gap_eV": 2.01, "density_g_per_cm3": 4.56, "volume_Å3_per_atom": 30.48, "magnetic_order": "none", "dimensions_of_bonding": 3, "is_polar": false, "nearest_neighbours_Å": {"Zr–Se": 2.7, "Sc–Se": 2.71, "Cs–Se": 3.53}, "neighbours": {"Cs": "6 Se (2 at 3.53 and 4 at 3.54 Å)", "Sc": "6 Se (2 at 2.71, 2 at 2.72 and 2 at 2.73 Å) [ScSe₆ octahedron]", "Zr": "6 Se (4 at 2.70 and 2 at 2.71 Å) [ZrSe₆ octahedron]", "Se1": "1 Zr at 2.71 Å, 2 Sc at 2.72 Å and 2 Cs at 3.53 Å", "Se2": "1 Zr at 2.70 Å, 2 Sc at 2.71 and 2.73 Å and 2 Cs at 3.54 Å"}, "shortest_distances_of_other_pairs_Å": {"Sc–Sc": 3.9, "Sc–Zr": 3.9, "Cs–Cs": 3.9}, "lowest_mixture_of_other_formulas": [{"formula": "CsSc3Se5", "space_group": "Pnma", "share_of_atoms": 0.545, "formation_energy_eV_per_atom": -1.97, "structure_is_by_analogy": true}, {"formula": "Cs2ZrSe3", "space_group": "Cmcm", "share_of_atoms": 0.364, "formation_energy_eV_per_atom": -1.641, "structure_is_from": "the Materials Project"}, {"formula": "ZrSe2", "space_group": "P-3m1", "share_of_atoms": 0.091, "formation_energy_eV_per_atom": -1.57, "structure_is_from": "the Materials Project"}], "energy_above_that_mixture_meV_per_atom": -10}, "notes_on_the_results": {"notes": ["Through its 6 Se, Sc shares edges with 3 Sc and 3 Zr. Through its 6 Se, Zr shares edges with 6 Sc. That count leaves out Cs.", "The relaxed crystal is itself among the listed phases, one from Alexandria.", "No moments survive from a start with parallel spins.", "The band gap is indirect, from Γ to the zone-boundary point k = (0, 1, 0). The least direct gap lies at Γ. Here k is in the reciprocal axes of the conventional cell."], "on_the_method": {"known_error": "On compounds with a large volume per atom in our tests, it missed measured formation enthalpies by 0.06 eV per atom and volumes by 1.7% on average. Its competing phases and elements may have used any of our builds. Put on one zero, their energies agreed within 0.13 meV per atom in nine of ten, but about one magnetic run in fifty ended in another state."}}, "run_times": {"relaxation_and_ground_state": ["The learned potential PET-MAD, first guess at the structure, which DFT may not use (11 atoms): 11 s on 4 vCPUs (AMD EPYC).", "r²SCAN+rVV10 single point (11 atoms, 30 k-points, spin-polarised): 34 s on 4 vCPUs (Intel Xeon).", "r²SCAN+rVV10 single point (11 atoms, 120 k-points): 10 s on 16 vCPUs (Intel Xeon).", "r²SCAN+rVV10 relaxation (11 atoms, 30 k-points, 5 steps): 11 s on 16 vCPUs (Intel Xeon).", "r²SCAN+rVV10 single point with band energies (11 atoms, 30 k-points, bands at 76 k-points): 16 s on 16 vCPUs (Intel Xeon).", "r²SCAN+rVV10 single point with band energies (11 atoms, 30 k-points, bands at 10 k-points): 22 s on 4 vCPUs (Intel Xeon).", "Together these used 14 vCPU-minutes."]}}